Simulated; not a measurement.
{"formula": "Y3Pd5", "space_group": "Cmcm", "property": "phonon-limited electrical resistivity", "method": {"name": "Harmonic phonons and their coupling to the electrons by linear response in r²SCAN, without spin–orbit coupling, and then the Boltzmann equation, whose result our own script scales to the converged plasma energy", "program": "dft", "known_error": "In our tests it gave 0.35 to 1.6 times the measured resistivities of 37 compounds, and typically 0.85 times."}, "notes": ["The mesh of phonons stands for a supercell 12 Å wide. The electrons' smearing of 0.4 eV, with which the phonons were calculated, can hide a weak charge-density wave. For the sums over the Fermi surface, the phonons and their coupling were interpolated onto a much denser mesh.", "The resistivity that is given without an axis is the inverse of the conductivity's mean over directions, the mean free path is a mean too, and the plasma energy a root mean square.", "In our tests on 20 superconductors, λ in r²SCAN was typically 1.5 times the value inferred from experiment."], "caution": "Some of these results are doubtful; see the notes after them.", "structure": {"cell": {"a": 9.173, "b": 7.137, "c": 9.598}, "sites": [["Y", "4c", 0, 0.1212, 0.25], ["Y", "8e", 0.2975, 0, 0], ["Pd", "4c", 0, 0.5199, 0.25], ["Pd", "8f", 0, 0.1865, 0.548], ["Pd", "8g", 0.2221, 0.7806, 0.25]], "relaxed_in": "r²SCAN", "starting_structure": "a calculated one from the Open Quantum Materials Database"}, "values": {"resistivity_300K_microohm_cm": 22, "resistivity_by_axis_300K_microohm_cm": {"a": 22, "b": 26, "c": 18}, "resistivity_rise_300K_percent_per_K": 0.35, "resistivity_77K_microohm_cm": 4.4, "resistivity_of_8nm_wire_along_best_of_three_axes_300K_microohm_cm": 40, "current_weighted_mean_free_path_300K_nm": 11, "drude_lifetime_300K_fs": 19, "electronic_thermal_conductivity_by_wiedemann_franz_300K_W_per_m_K": 34, "plasma_energy_eV": 3.4, "plasma_energy_by_axis_eV": {"a": 3.4, "b": 3.1, "c": 3.8}, "root_mean_square_fermi_speed_1e6_m_per_s": 0.52, "states_of_both_spins_at_fermi_level_per_eV_per_atom": 0.33, "electron_phonon_coupling_lambda": 0.21, "transport_electron_phonon_coupling": 0.21, "phonon_energy_below_which_half_of_the_transport_coupling_lies_meV": 9.7, "phonon_energy_below_which_half_of_the_resistivity_at_77K_lies_meV": 8.6}, "ground_state": {"method": "r²SCAN", "program": "dft", "energy_above_hull_meV_per_atom": 0, "magnetic_order": "none"}, "notes_on_the_results": {"notes": ["The density of states is averaged over much less than 0.1 eV, and a mean over that range differs from it.", "In μΩ cm, the resistivity is 1207 times the transport coupling, λ_tr, over the square of the plasma energy in eV, times 0.98 for how fully 300 K excites the phonons, and times 1.00 for the rest: the current favours the states that scatter least, and the bands change within kT of the Fermi level. The rise with temperature and the value at 77 K are by Ziman's formula, which at 77 K lay 10 to 80% above the full Boltzmann equation in our tests.", "The wire is a square one along c, the best of three directions at right angles, whose walls scatter every electron diffusely. Wires in other directions may differ: in our two tests on cubic metals, they gave up to 7% more in NiAl, and about twice as much in ReO₃.", "The mean free path isn't scaled to the converged plasma energy, and its convergence with the mesh for the Fermi surface wasn't checked. With an eighth of the points on the mesh for the Fermi surface, the resistivity comes out 1% lower, and the wire's differs by 1%. The full mesh's density of states is within 3% of the converged one. The phonons' own mesh wasn't refined. At q = (0, 0, 0.5), q = (0.5, 0.5, 0) and q = (1, 0, 0.5) in the reciprocal axes of the cell that is given, where a distortion would double the primitive cell, the phonons are merely interpolated, so an instability there could be missed."]}, "run_times": {"this_property": ["r²SCAN single point (16 atoms, 32 k-points): 17 s on 4 vCPUs (Intel Xeon).", "r²SCAN single point (16 atoms, 294 k-points): 37 s on 16 vCPUs (Intel Xeon).", "r²SCAN relaxation (16 atoms, 144 k-points, 2 steps): 10 s on 16 vCPUs (AMD EPYC).", "r²SCAN DFPT electron–phonon coupling with its ground state, Boltzmann resistivity and Eliashberg equations (16 atoms, 108 k-points, 4-point q-mesh, 2,048-point fine k- and q-mesh): 1.9 h on 60 vCPUs (Intel Xeon).", "Together these used 116 vCPU-hours."]}}